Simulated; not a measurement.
{"material": "amorphous Al₀.₇Sc₀.₃O₁.₅ on 4H-SiC", "family": "amorphous insulators on GaN and silicon carbide", "design": {"channel": "4H-SiC", "host": "Al", "guest": "Sc", "share": 0.3, "nitrogen": 0}, "what": "one cell of amorphous Al₀.₇Sc₀.₃O₁.₅", "formula": "Al32Sc14O69", "method": "Quenched from the melt with the learned potential PET-MAD, which also gave the vibrations, and relaxed with its cell in r²SCAN (our DFT code). The gap with vibrations is from one snapshot, so its difference from the gap at rest is noisy. A gap is at Γ. It passes over one filled level for every 20 anions, and up to as many empty ones that are spread over fewer than ten atoms. Our DFT code is version 0.2.0, and VASP is version 6.6.1, in our patched build r10. PET-MAD gives forces in two ways, as the gradient of its energy and by a quicker direct prediction, which needn't agree with it. This cell was quenched with the gradient, and the glasses in the method's own check against measurements with the direct forces. The optical permittivity is from r²SCAN in VASP.", "check_against_measurements": {"summary": "Barriers for holes were compared with 18 photoemission values from three groups, mostly of simple oxides on GaN. A change of insulator within one group's values was 0.63 eV off, against 1.03 eV for predicting no change, but among the metal oxides alone it was hardly better than predicting no change. Barriers for electrons failed the same check (1.6 eV off, no better than no change), and oxynitrides, the interface's own dipole and the other properties are unchecked.", "properties": {"barrier for holes": {"bar": "missed, with an error in a change of 0.63 eV, where 0.5 was allowed and predicting no change gives 1.03", "least_change_taken_as_resolved": "0.65 eV"}}, "failed": {"barrier for electrons": "an error in a change of 1.63 eV, against a bar of 0.50 and 1.60 for predicting no change"}}, "known_limit": "Against 12 measured cases on GaN and SiC, ten of this method's conduction edges were within about 0.8 eV, as often high as low. MgO's was about 3 eV too low, and that of an oxide of Al and Ti 1.5 eV too high. So a change in the barrier for electrons between insulators was no better than predicting none.", "caveats": ["By our own rule, a cell is partly crystallised if its cations' strongest Bragg peak is over half a perfect crystal's. Glassy ones have 0.15 to 0.4 of it, and some lie between.", "The hybrid's gaps of these glasses can miss those of real films by about 2 eV either way. Silica's is 9.9 eV against a measured 8.9 (Afanas'ev and Stesmans, 2000), and MgO's barriers on GaN are 2.3 eV for holes and 0.1 for electrons, against a measured 1.2 and 2.8 (Supardan and colleagues, 2019)."], "quench_ps": 13.8, "partly_crystallised": false, "density_g_cm3": 3.189, "optical_permittivity_zz": 3.08, "gap_ev": {"r2scan": 4.741, "hse06": 5.837, "dielectric_dependent_pbe0": 7.32, "dielectric_dependent_pbe0_with_vibrations": 6.943}, "cations": {"Al": {"anions_around": 4.344, "median_bond_angstrom": 1.793}, "Sc": {"anions_around": 5.929, "median_bond_angstrom": 2.119}}, "largest_force_left_ev_angstrom": 0.055, "structure_from_learned_potential": {"lattice_angstrom": [[11.086, 0.0, 0.0], [0.0, 11.086, 0.0], [0.0, 0.0, 11.086]], "sites_fractional": [["O", 0.8772, 0.9672, 0.874], ["Al", 0.7774, 0.202, 0.3976], ["O", 0.6561, 0.9796, 0.7388], ["O", 0.2853, 0.5206, 0.7325], ["Al", 0.9059, 0.1192, 0.9079], ["O", 0.4442, 0.7119, 0.2837], ["Sc", 0.0721, 0.3253, 0.9875], ["Sc", 0.6192, 0.6861, 0.2465], ["Al", 0.8528, 0.4351, 0.867], ["O", 0.2035, 0.6806, 0.0678], ["O", 0.7752, 0.8053, 0.0446], ["Al", 0.2614, 0.9285, 0.7874], ["O", 0.1344, 0.2283, 0.1433], ["Sc", 0.7597, 0.7467, 0.561], ["O", 0.0454, 0.8611, 0.0809], ["Sc", 0.3732, 0.64, 0.1155], ["Al", 0.6716, 0.051, 0.5982], ["Al", 0.0922, 0.1533, 0.7755], ["O", 0.3474, 0.3417, 0.3514], ["Sc", 0.4512, 0.7411, 0.4878], ["O", 0.0994, 0.9191, 0.5165], ["O", 0.1624, 0.4101, 0.5664], ["O", 0.2234, 0.7723, 0.8324], ["O", 0.7505, 0.3591, 0.7718], ["O", 0.1084, 0.2987, 0.382], ["Sc", 0.2257, 0.0954, 0.0579], ["O", 0.5512, 0.4342, 0.6798], ["O", 0.995, 0.4806, 0.7981], ["Al", 0.8988, 0.8151, 0.1393], ["O", 0.6066, 0.2019, 0.1218], ["O", 0.272, 0.1243, 0.4632], ["Al", 0.5835, 0.0853, 0.2209], ["O", 0.4182, 0.5461, 0.4993], ["O", 0.2595, 0.9632, 0.1768], ["O", 0.5468, 0.5014, 0.2767], ["O", 0.9278, 0.1778, 0.7617], ["O", 0.6249, 0.7926, 0.8787], ["Al", 0.9046, 0.6391, 0.3414], ["Sc", 0.1175, 0.74, 0.4904], ["O", 0.4256, 0.8084, 0.0656], ["O", 0.3583, 0.2174, 0.046], ["Al", 0.0387, 0.4122, 0.4687], ["Al", 0.4167, 0.1649, 0.6734], ["O", 0.9986, 0.739, 0.8713], ["Al", 0.1388, 0.4344, 0.7236], ["Al", 0.9682, 0.8756, 0.7885], ["Sc", 0.4149, 0.8931, 0.2382], ["O", 0.6795, 0.0867, 0.3482], ["O", 0.7082, 0.3469, 0.4181], ["O", 0.535, 0.0302, 0.978], ["O", 0.9237, 0.7528, 0.4507], ["Al", 0.7074, 0.6854, 0.9611], ["O", 0.2849, 0.7418, 0.5807], ["O", 0.8382, 0.888, 0.2708], ["Al", 0.1304, 0.8889, 0.2187], ["Al", 0.2501, 0.2891, 0.4717], ["O", 0.7572, 0.9417, 0.5067], ["O", 0.579, 0.3512, 0.9541], ["O", 0.2848, 0.541, 0.258], ["O", 0.2832, 0.9815, 0.9349], ["Al", 0.5709, 0.4546, 0.0776], ["Al", 0.1788, 0.0461, 0.5676], ["O", 0.7114, 0.405, 0.1449], ["Al", 0.5661, 0.8474, 0.744], ["Al", 0.5065, 0.1958, 0.984], ["O", 0.0244, 0.5414, 0.3793], ["O", 0.7607, 0.5799, 0.3303], ["O", 0.6447, 0.774, 0.4007], ["O", 0.607, 0.613, 0.0649], ["Sc", 0.7449, 0.4172, 0.5963], ["O", 0.0851, 0.1644, 0.612], ["Sc", 0.1186, 0.5926, 0.206], ["O", 0.754, 0.185, 0.5782], ["Al", 0.9335, 0.637, 0.7433], ["Al", 0.7681, 0.258, 0.0995], ["O", 0.5006, 0.208, 0.8025], ["Sc", 0.0202, 0.1819, 0.2803], ["O", 0.0647, 0.1343, 0.9417], ["O", 0.4068, 0.9039, 0.4278], ["O", 0.8153, 0.5784, 0.6256], ["Al", 0.699, 0.9193, 0.3487], ["O", 0.9435, 0.6706, 0.1912], ["Al", 0.4015, 0.4544, 0.6308], ["Al", 0.4043, 0.4908, 0.3525], ["O", 0.8015, 0.5853, 0.8825], ["Al", 0.6934, 0.4418, 0.2971], ["O", 0.7853, 0.1229, 0.0073], ["Al", 0.1233, 0.765, 0.9643], ["O", 0.0804, 0.6413, 0.655], ["O", 0.4216, 0.8835, 0.7908], ["O", 0.1477, 0.7607, 0.3101], ["O", 0.8886, 0.3324, 0.9869], ["Al", 0.9211, 0.1988, 0.5992], ["O", 0.3593, 0.2993, 0.6029], ["O", 0.9182, 0.3553, 0.5539], ["Al", 0.2294, 0.6701, 0.7103], ["O", 0.0457, 0.0042, 0.285], ["O", 0.4116, 0.4646, 0.0788], ["O", 0.4412, 0.0852, 0.2816], ["O", 0.8787, 0.7907, 0.691], ["Sc", 0.9401, 0.9441, 0.4223], ["O", 0.1389, 0.4492, 0.0919], ["O", 0.2915, 0.0593, 0.6889], ["Al", 0.4293, 0.9136, 0.9508], ["O", 0.8479, 0.2328, 0.242], ["O", 0.0994, 0.9706, 0.7606], ["Al", 0.4155, 0.061, 0.4339], ["O", 0.5995, 0.9211, 0.2166], ["O", 0.1533, 0.3022, 0.8139], ["O", 0.92, 0.1314, 0.4432], ["Sc", 0.2856, 0.3578, 0.1649], ["O", 0.5134, 0.0936, 0.5611], ["Sc", 0.7076, 0.9555, 0.9369], ["Al", 0.594, 0.3413, 0.7989], ["O", 0.5776, 0.754, 0.6208]]}, "structure_after_r2scan": {"lattice_angstrom": [[11.063, -0.011, 0.122], [-0.011, 11.092, 0.052], [0.122, 0.052, 11.021]], "sites_fractional": [["O", 0.8763, 0.9606, 0.8882], ["Al", 0.7766, 0.2061, 0.3974], ["O", 0.6558, 0.9819, 0.7427], ["O", 0.2842, 0.5181, 0.73], ["Al", 0.9024, 0.1161, 0.9129], ["O", 0.4574, 0.7122, 0.2796], ["Sc", 0.0716, 0.3256, 0.9869], ["Sc", 0.6343, 0.7199, 0.2256], ["Al", 0.8524, 0.4317, 0.8659], ["O", 0.2104, 0.6837, 0.0673], ["O", 0.7644, 0.7901, 0.0623], ["Al", 0.2618, 0.9261, 0.7871], ["O", 0.1312, 0.2301, 0.1409], ["Sc", 0.7616, 0.7475, 0.563], ["O", 0.0474, 0.8628, 0.0789], ["Sc", 0.3824, 0.6391, 0.1146], ["Al", 0.6699, 0.0538, 0.6006], ["Al", 0.0889, 0.1495, 0.7761], ["O", 0.3433, 0.3386, 0.35], ["Sc", 0.4605, 0.7375, 0.4814], ["O", 0.0977, 0.9197, 0.5172], ["O", 0.1626, 0.4097, 0.5638], ["O", 0.2247, 0.7699, 0.8283], ["O", 0.7497, 0.3594, 0.7718], ["O", 0.1073, 0.2982, 0.3811], ["Sc", 0.2221, 0.0961, 0.0584], ["O", 0.5509, 0.4337, 0.6797], ["O", 0.9961, 0.4776, 0.797], ["Al", 0.8997, 0.8156, 0.1381], ["O", 0.6031, 0.209, 0.1268], ["O", 0.2712, 0.1222, 0.4638], ["Al", 0.584, 0.0877, 0.2225], ["O", 0.425, 0.542, 0.4951], ["O", 0.2615, 0.9645, 0.1764], ["O", 0.5414, 0.4788, 0.2633], ["O", 0.923, 0.1685, 0.7625], ["O", 0.6335, 0.791, 0.877], ["Al", 0.9029, 0.6403, 0.3406], ["Sc", 0.1199, 0.7416, 0.4899], ["O", 0.4334, 0.8121, 0.067], ["O", 0.3552, 0.2173, 0.0465], ["Al", 0.0385, 0.412, 0.4682], ["Al", 0.4155, 0.1656, 0.6755], ["O", 0.9992, 0.7362, 0.8758], ["Al", 0.1396, 0.4305, 0.722], ["Al", 0.9667, 0.8733, 0.7942], ["Sc", 0.4138, 0.8936, 0.2394], ["O", 0.6772, 0.0901, 0.351], ["O", 0.7167, 0.3556, 0.4139], ["O", 0.5311, 0.034, 0.9835], ["O", 0.9238, 0.7536, 0.4495], ["Al", 0.7063, 0.6792, 0.9605], ["O", 0.2874, 0.7379, 0.5755], ["O", 0.8385, 0.8906, 0.27], ["Al", 0.1316, 0.8882, 0.2166], ["Al", 0.2473, 0.2862, 0.4726], ["O", 0.7583, 0.9449, 0.5104], ["O", 0.5781, 0.3515, 0.9565], ["O", 0.2877, 0.5429, 0.259], ["O", 0.2766, 0.9779, 0.9359], ["Al", 0.5669, 0.4506, 0.0873], ["Al", 0.1768, 0.0443, 0.5704], ["O", 0.7191, 0.4099, 0.1387], ["Al", 0.5681, 0.8469, 0.7458], ["Al", 0.5055, 0.1993, 0.9874], ["O", 0.0203, 0.5402, 0.3779], ["O", 0.7553, 0.5918, 0.3189], ["O", 0.6469, 0.7792, 0.4002], ["O", 0.5995, 0.6105, 0.063], ["Sc", 0.745, 0.4186, 0.5947], ["O", 0.0839, 0.1643, 0.6119], ["Sc", 0.122, 0.5934, 0.2054], ["O", 0.7504, 0.1891, 0.5776], ["Al", 0.9326, 0.6365, 0.746], ["Al", 0.7668, 0.26, 0.0996], ["O", 0.4989, 0.2088, 0.8036], ["Sc", 0.0192, 0.182, 0.2803], ["O", 0.0605, 0.1326, 0.9434], ["O", 0.4087, 0.9017, 0.4292], ["O", 0.8165, 0.5794, 0.6239], ["Al", 0.7009, 0.9256, 0.3536], ["O", 0.9504, 0.6747, 0.1916], ["Al", 0.4026, 0.4522, 0.6284], ["Al", 0.4053, 0.4846, 0.3498], ["O", 0.8044, 0.5835, 0.8802], ["Al", 0.6944, 0.45, 0.2908], ["O", 0.7773, 0.1222, 0.0096], ["Al", 0.1261, 0.7638, 0.9642], ["O", 0.0795, 0.6439, 0.6546], ["O", 0.4243, 0.8857, 0.7949], ["O", 0.1532, 0.7623, 0.3096], ["O", 0.8882, 0.3266, 0.9837], ["Al", 0.9189, 0.1983, 0.6006], ["O", 0.3588, 0.2979, 0.6023], ["O", 0.9192, 0.3548, 0.5583], ["Al", 0.2293, 0.668, 0.7066], ["O", 0.047, 0.0044, 0.2829], ["O", 0.4063, 0.4639, 0.0719], ["O", 0.4404, 0.0827, 0.2822], ["O", 0.8775, 0.7912, 0.6958], ["Sc", 0.9413, 0.9449, 0.4227], ["O", 0.1362, 0.4505, 0.0922], ["O", 0.2907, 0.0586, 0.6901], ["Al", 0.4245, 0.9191, 0.9538], ["O", 0.8476, 0.2304, 0.2399], ["O", 0.0978, 0.9689, 0.7615], ["Al", 0.4153, 0.0587, 0.4362], ["O", 0.6041, 0.9235, 0.2173], ["O", 0.1521, 0.2976, 0.8118], ["O", 0.9185, 0.1322, 0.4439], ["Sc", 0.2826, 0.3586, 0.1643], ["O", 0.5121, 0.0922, 0.5628], ["Sc", 0.7014, 0.9558, 0.9394], ["Al", 0.5927, 0.3421, 0.8004], ["O", 0.579, 0.7543, 0.6224]]}, "run_times": ["r²SCAN and HSE06 on the channel's crystal in our DFT code (8 atoms): 8 s on 16 vCPUs (Intel Xeon).", "melt and quench of the insulator on the channel with PET-MAD, 10 runs (290 atoms): 690 to 1,707 s each on 16 vCPUs (AMD EPYC, Intel Xeon).", "r²SCAN relaxation of the stack in our DFT code, 10 runs (386 atoms): 160 to 316 s each on 16 vCPUs (AMD EPYC, Intel Xeon).", "melt, quench and vibrations of the glass with PET-MAD, on its energy's gradient, 6 runs (115 atoms): 3,943 to 4,009 s each on 4 vCPUs (AMD EPYC).", "r²SCAN relaxation of the glass in our DFT code, 6 runs (115 atoms): 74 to 357 s each on 16 vCPUs (AMD EPYC, Intel Xeon).", "levels of the glass in our DFT code, once with HSE06 and twice with dielectric-dependent PBE0, 6 runs (115 atoms): 177 to 557 s each on 16 vCPUs (AMD EPYC, Intel Xeon)."]}